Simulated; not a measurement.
{"formula": "K2Ce2PuSe6", "space_group": "C2/m", "property": "Bader charges", "method": {"name": "r²SCAN+rVV10, with Bader's analysis of the density", "program": "our DFT code", "known_error": "In our tests on over 100 crystals, our DFT code's and VASP's mean charges of an element differed by 0.01 e in the median, and by about 0.3 e at most, in perchlorates, where our DFT code's match a calculation with all the electrons."}, "notes": ["A Bader charge is not an oxidation state: in a salt it's usually smaller, and in an alloy it also counts how the atoms share the space.", "Our own script averages the atoms' charges, and gives any maximum of the density on a bond between two like atoms of a non-metal or metalloid to those atoms.", "Electrons between the atoms, as in an electride, count as an atom's unless the density has a maximum there.", "The values leave out spin–orbit coupling.", "The remaining notes are on the crystal's structure and ground state.", "r²SCAN leaves the 4f electron of trivalent Ce at the Fermi level, which can make an insulator a metal. A partly filled 4f shell has several states in r²SCAN, and a calculation can end in one that is up to 0.1 eV per atom above the lowest.", "A partly filled 5f shell has several states in r²SCAN, and a calculation can end in one that is up to 0.1 eV per atom above the lowest, with another gap and another ranking of the magnetic orders.", "r²SCAN+rVV10 can give a metal moments that are too large, or that the real one lacks, and can choose the wrong order."], "caution": "The crystal's structure or ground state is in some doubt; see the notes after the results.", "values": {"mean_charges_e": {"K": 0.81, "Ce": 1.85, "Pu": 1.8, "Se": -1.19}, "mean_basin_volumes_Å3": {"K": 22.4, "Ce": 20.6, "Pu": 21.2, "Se": 40.6}}, "structure": {"cell": {"a": 7.397, "b": 12.827, "c": 7.981, "beta": 108.07}, "sites": [["K", "4g", 0, 0.1675, 0], ["Ce", "4h", 0, 0.334, 0.5], ["Pu", "2c", 0, 0, 0.5], ["Se", "4i", 0.2591, 0, 0.2941], ["Se", "8j", 0.2327, 0.1661, 0.7055]], "relaxed_in": "r²SCAN+rVV10", "starting_structure": "a calculated one from the Alexandria database"}, "ground_state": {"method": "r²SCAN+rVV10", "program": "our DFT code", "energy_above_hull_meV_per_atom": 38, "magnetic_order": "antiferromagnetic", "kind_of_order_is_decided_in_this_method": false}, "notes_on_the_results": {"notes": ["The basins leave out 3% of the cell, where the density is under 0.001 electrons per bohr³.", "The remaining notes are on the crystal's structure and ground state.", "The ground state's moments on plutonium are the spins alone, without the orbital moments that spin–orbit coupling brings. The real moments on plutonium, and their order, may be quite different, or they may vanish.", "The magnetic order is undecided, since the lowest states are too close to rank with confidence.", "In its magnetic order, a distortion strains the crystal by up to 0.4% and shifts atoms by up to 0.01 Å, which is averaged out in the structure that is given.", "The ground state's Fermi level lies less than 0.1 eV below a gap of about 0.5 eV, with 2 holes between them for every 22 atoms. r²SCAN puts the filled 5f levels of plutonium too high and the empty ones too low, which can close a gap."]}, "run_times": {"this_property": ["Our DFT code, r²SCAN+rVV10 single point with Bader charges, with its SCF unconverged (22 atoms, 160 k-points, spin-polarised): 30 min on 16 vCPUs (Intel Xeon).", "Our DFT code, r²SCAN+rVV10 single point with Bader charges (22 atoms, 160 k-points, spin-polarised): 71 min on 32 vCPUs (AMD EPYC).", "Together these used 46 vCPU-hours."]}}